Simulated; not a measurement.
{"formula": "ZrPdZn2", "space_group": "Cmcm", "property": "relaxed structure and formation energy", "method": {"name": "r²SCAN", "program": "dft", "known_error": "On alloys and other crystals with few anions or none in our tests, it missed measured formation enthalpies by 0.05 eV per atom and volumes by 1.5% on average. Its competing phases and elements may have used any of our builds. Put on one zero, their energies agreed within 0.13 meV per atom in nine of ten, but about one magnetic run in fifty ended in another state."}, "notes": ["The hull is built from a list of measured and predicted phases of these elements, in the same method. Most of those were relaxed by a learned potential and then loosely by DFT, which in a few left the potential's cell as it was.", "In our tests the cohesive energies of 22 transition metals missed by 0.4 eV per atom on average, and a compound carries its elements' errors in proportion.", "The states at the Fermi level are averaged over about 0.1 eV.", "The formation energy is relative to ω-Zr (lower in r²SCAN than its usual form), fcc Pd (ferromagnetic in r²SCAN, unlike the real metal; the moments lower that metal by about 10 meV per Pd atom) and hcp Zn.", "Our list of phases has no other structure of this formula, so none was compared."], "structure": {"cell": {"a": 4.309, "b": 9.379, "c": 6.499}, "sites": [["Zr", "4c", 0, 0.0843, 0.25], ["Pd", "4c", 0, 0.7939, 0.25], ["Zn", "8f", 0, 0.3746, 0.0559]], "relaxed_in": "r²SCAN", "before_relaxation": {"source": "a guess, made by putting other elements into a known structure and scaling its cell", "space_group": "Cmcm", "cell": {"a": 4.007, "b": 9.208, "c": 7.246}, "sites": [["Zr", "4c", 0, 0.0653, 0.25], ["Pd", "4c", 0, 0.783, 0.25], ["Zn", "8f", 0, 0.3512, 0.0528]]}}, "values": {"formation_energy_eV_per_atom": -0.468, "energy_above_hull_meV_per_atom": 52, "cohesive_energy_eV_per_atom": 3.65, "band_gap_eV": 0.0, "states_at_fermi_level_per_eV_per_atom": 0.73, "unenhanced_sommerfeld_coefficient_mJ_per_K2_per_mol_of_atoms": 1.71, "density_g_per_cm3": 8.3, "volume_Å3_per_atom": 16.42, "magnetic_order": "none", "dimensions_of_bonding": 3, "is_polar": false, "nearest_neighbours_Å": {"Zn–Zn": 2.46, "Pd–Zn": 2.54, "Zr–Pd": 2.72}, "neighbours": {"Zr": "3 Pd (1 at 2.72 and 2 at 2.92 Å), 10 Zn (4 at 2.96, 2 at 3.00 and 4 at 3.18 Å) and 2 Zr at 3.61 Å [2 more Pd at 3.44 Å]", "Pd": "6 Zn (2 at 2.54 and 4 at 2.61 Å) and 3 Zr (1 at 2.72 and 2 at 2.92 Å)", "Zn": "2 Zn at 2.46 and 2.52 Å, 3 Pd (1 at 2.54 and 2 at 2.61 Å) and 5 Zr (2 at 2.96, 1 at 3.00 and 2 at 3.18 Å)"}, "shortest_distances_of_other_pairs_Å": {"Pd–Pd": 3.99}, "lowest_mixture_of_other_formulas": [{"formula": "ZrZn2", "space_group": "Fd-3m", "share_of_atoms": 0.5, "formation_energy_eV_per_atom": -0.374, "structure_is_from": "the Materials Project"}, {"formula": "ZrPd2Zn", "space_group": "Pmmn", "share_of_atoms": 0.333, "formation_energy_eV_per_atom": -0.7, "structure_is_from": "OQMD"}, {"formula": "PdZn", "space_group": "P4/mmm", "share_of_atoms": 0.167, "formation_energy_eV_per_atom": -0.596, "structure_is_from": "the Materials Project"}], "energy_above_that_mixture_meV_per_atom": 52}, "notes_on_the_results": {"notes": ["DFT reaches this structure both by itself and after a learned potential has taken the relaxation's first steps. No distortion of lower symmetry was looked for, except any that an order of spins or orbitals brings, so the crystal may be unstable against one.", "No lower state came from starting with parallel or opposed spins."]}, "run_times": {"relaxation_and_ground_state": ["The learned potential PET-MAD, first guess at the structure, which DFT may not use (8 atoms): 13 s on 4 vCPUs (Intel Xeon).", "r²SCAN single point, 9 runs (8 atoms): from 6 s (240 k-points, light settings) to 21 s (240 k-points, spin-polarised, light settings) on 4 vCPUs, summing to 99 s.", "r²SCAN single point, 4 runs (16 atoms, spin-polarised, light settings): from 7 s (120 k-points) to 29 s (160 k-points) on 16 vCPUs, summing to 68 s.", "r²SCAN relaxation, 2 runs (8 atoms): 7 s (800 k-points, 5 steps) and 10 s (288 k-points, 6 steps) on 16 vCPUs.", "r²SCAN relaxation, 2 runs (8 atoms, 120 k-points): 6 s (2 steps) and 9 s (6 steps) on 4 vCPUs (AMD EPYC).", "r²SCAN single point with band energies (8 atoms, 400 k-points, bands at 286 k-points): 5 s on 16 vCPUs (AMD EPYC).", "Together these used 32 vCPU-minutes."]}}